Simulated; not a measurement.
{"formula": "BaPb2MnBr8", "space_group": "P2/m", "property": "orbital make-up of the electronic states", "method": {"name": "r²SCAN+U+rVV10 (U = 1.7 eV on Mn), with Löwdin's projections of the states", "program": "our DFT code", "known_error": "In our tests on eleven compounds of Cr to Ni, VASP's U, which acts on other orbitals than our DFT code's, gave the d states 1 to 9 points more of the valence edge, in one made the lowest empty state another band's, and moved the d states' centre up by up to 0.4 eV and the anion's p down by up to 0.6 in the five where those were compared, while another choice of orbitals often changes a share by 10 to 60% of itself."}, "notes": ["Our DFT code projects the states on free atoms' orbitals, made orthogonal by Löwdin's method, and our own script averages over energy, so counts and shares are approximate.", "A shell's centre is the mean energy of the middle 80% of its filled states, over all its element's atoms, and its marks are the means around their 10% and 90% points. Its count includes its share of the bonds, so a formally empty shell has one too.", "Energies are from the valence-band top, and states are counted down to −12 eV, or −17 for Ba 5p, Pb 6s, Pb 6p and Br 4p. A shell may have gaps between its marks, so its centre is a mean and needn't be a level. Weight in a distant band can pull a mark far out, and the centre too.", "The U lowers the filled states of the shell that it acts on and raises the empty ones, so these figures depend on its size.", "The shares of the highest filled and the lowest empty state are means over any states that are degenerate with them. Those within 0.3 eV can differ, since a flatter band nearby can outweigh that state.", "The rest of the states lies in shells that aren't named, such as most elements' outer s, or in no orbital, as between the atoms. Most metals' empty p shells aren't projected on, so their neighbours' counts and shares take in part of that weight.", "The empty d shell of Ba is projected on for the shares, and not for the counts.", "The d shell of Ba is wide enough to take in part of the neighbours' states, so its weight in the filled states can be too high.", "These states are calculated without spin–orbit coupling, which would split Ba 5p, Br 4p and Pb 6p.", "The remaining notes are on the crystal's structure and ground state.", "In our tests on five chlorides and bromides, the gap in r²SCAN with a U was up to 1.5 eV too narrow.", "With spin–orbit coupling a gap in r²SCAN+U+rVV10 is usually too narrow, so it needn't be nearer the real one than the gap without.", "r²SCAN+U+rVV10 can choose the wrong magnetic order, or give one to a crystal that really has none."], "structure": {"cell": {"a": 6.712, "b": 8.98, "c": 6.945, "beta": 90.67}, "sites": [["Ba", "1a", 0, 0, 0], ["Pb", "2l", 0.5, 0.2679, 0.5], ["Mn", "1b", 0, 0.5, 0], ["Br", "2m", 0.2566, 0, 0.6213], ["Br", "2n", 0.2252, 0.5, 0.6696], ["Br", "4o", 0.2426, 0.2873, 0.1408]], "relaxed_in": "r²SCAN+U+rVV10 (U = 1.7 eV on Mn)", "starting_structure": "a calculated one from the Alexandria database"}, "values": {"filled_shells": {"Ba 5p": {"electrons_per_atom": 6.0, "centre_eV": -11.76, "lower_mark_eV": -12.3, "upper_mark_eV": -11.7}, "Pb 6s": {"electrons_per_atom": 2.0, "centre_eV": -6.58, "lower_mark_eV": -7.8, "upper_mark_eV": -0.8}, "Pb 6p": {"electrons_per_atom": 1.3, "centre_eV": null, "lower_mark_eV": null, "upper_mark_eV": -1.7}, "Mn 3d": {"electrons_per_atom": 5.2, "centre_eV": -3.34, "lower_mark_eV": -4.0, "upper_mark_eV": -1.2}, "Br 4p": {"electrons_per_atom": 5.6, "centre_eV": -1.75, "lower_mark_eV": -3.2, "upper_mark_eV": -0.7}}, "shares_within_0.3_eV_of_the_valence_band_top_percent": {"Br 4p": 77, "Pb 6s": 11, "Mn 3d": 10, "Pb 6p": 1, "the rest": 1}, "shares_within_0.3_eV_of_the_conduction_band_bottom_percent": {"Pb 6p": 62, "Br 4p": 9, "Mn 3d": 6, "Ba 5d": 2, "the rest": 20}, "shares_of_the_highest_filled_state_percent": {"Br 4p": 79, "Pb 6s": 13, "Mn 3d": 7, "the rest": 1}, "shares_of_the_lowest_empty_state_percent": {"Pb 6p": 73, "Br 4p": 6, "Mn 3d": 4, "Ba 5d": 1, "the rest": 16}}, "ground_state": {"method": "r²SCAN+U+rVV10", "program": "our DFT code", "energy_above_hull_meV_per_atom": 83, "magnetic_order": "antiferromagnetic"}, "notes_on_the_results": {"notes": ["Part of Pb 6p lies far down, among the s bands, which pull its lower mark down to −14.1 eV, and can pull its centre too, which comes out at −3.98 eV, so neither is given as a value.", "The highest energy at which Ba 5p holds most of the states is −11.69 eV, and the next band begins 4.25 eV above that."]}, "run_times": {"this_property": ["Our DFT code, r²SCAN+U+rVV10 single point with density of states, 2 runs (24 atoms, 36 k-points, 288-point k-mesh for the density of states, spin-polarised): 3.0 to 4.0 min each on 16 vCPUs.", "Of these, the runs added for the analysis of the shells (methods run: r²SCAN+U+rVV10) used 64 vCPU-minutes.", "Of these, the runs added for the analysis of the band edges (methods run: r²SCAN+U+rVV10) used 48 vCPU-minutes.", "A calculation may also rest on runs that weren't added for it."]}}